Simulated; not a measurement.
{"property": "adsorption energy", "adsorbate": "CH3F", "adsorbate_name": "fluoromethane", "adsorbate_formula": "CH3F", "surface": "bare Rh(111)", "series": ["Adsorption of the fluoromethanes on bare Rh(111), changing the number of F", "Adsorption of compounds of C on bare Rh(111), changing the ligands", "Adsorption of CH3F on the close-packed faces of bare metals, changing the metal"], "definition": "The energy of the slab with one adsorbate, less those of the relaxed clean slab and the free adsorbate, so that a negative one means binding. It has no zero-point, thermal or spin–orbit term.", "method": "Plane-wave PAW DFT, with a dipole correction and Gaussian smearing of 0.2 eV, extrapolated to none. r²SCAN+rVV10 relaxed the slabs at a cutoff of 570 eV with a shifted 2×2 mesh, and their energies are single points with a Γ-centred 3×3 mesh. rev-vdW-DF2 and vdW-DF2 each relaxed the lowest structure and its references again, with no search of its own (so a looser form may be lower in it) and with the slab scaled to its own lattice, at 510 eV (570 for vdW-DF2). The free adsorbate is in a box, at Γ with 0.01 eV of smearing. The DFT code's cutoffs are the middle of a smooth edge, and its single points have its search for lower electronic states. The slab's runs have no spin, though r²SCAN+rVV10 would lower the clean one's free energy at this smearing by 0.10 eV by making it magnetic, which is probably an artefact.", "slab": "The slab was cut from the bulk crystal, with 4 atomic layers. The lowest 2 are held at the bulk's places. Its cell has 64 Rh, and one adsorbate on one side, which is 1.01 per nm².", "search": "The learned potential PET-MAD with D3 and another learned potential proposed poses from 208 starts and 48 further moves. DFT took a few steps in 10 trials, and went on to relax 4. The search was for the whole molecule, and didn't look for its reactions, whose products may lie much lower. Starts were put in contact, so a barrier may lie between the gas and a structure here.", "known_errors": "Against 16 measured energies of NH₃ and small organic molecules on Cu, Ag, Au and Pt, r²SCAN+rVV10 failed our check. It missed them by 0.22 eV on average (31% of their mean), always binding too strongly, and changes between like cases by 0.22 eV (42%). The other methods' errors in the energies were 11% in rev-vdW-DF2, 34% in vdW-DF2 and 55% in RPBE (4 cases). None of those adsorbates had F. Against the RPA on its own structures, on Cu, Ru, Mo and TiN, r²SCAN+rVV10 bound molecules more strongly by 0.42 eV on average (44%, in 38 cases), and atoms and radicals by 0.45 eV (12%, in 17). rev-vdW-DF2 did so by 21% and 13%. In 70 random cases, two searches that were at least as thorough as this one differed by over 0.05 eV in five (by up to 1.2 eV, or about 50%), and in a sixth only one of them found a minimum with the molecule whole. So a lower structure is missed in a few per cent or more. In 25 cases, 1.3 to 2 times the area moved the energy by 0.02 eV on average (1%), and 0.19 at most. On ten metallic faces two more held layers moved CO's and O's energies by 0.06 eV on average (2%), and by 0.13 at most.", "adsorption_energy_eV": {"r²SCAN+rVV10": -0.38, "rev-vdW-DF2": -0.25, "vdW-DF2": -0.25}, "agreement": "The 3 functionals agree on the sign. They span 0.13 eV, or 34% of r²SCAN+rVV10's value.", "in_r²SCAN+rVV10": {"geometry": {"about": "A bond here is a distance within 0.4 Å of the sum of two covalent radii, or 0.3 Å with H, and a partial one within about 0.7 Å.", "binding": "Its F is near enough to the surface's Rh for a long or partial bond.", "bonds_to_the_surface": {"adsorbate F (which had bonds to 1 C) to surface Rh": {"ang": [2.46], "bond_index_ICOBI": [0.07]}}, "height_of_its_lowest_F_over_the_outermost_Rh_ang": 2.49, "its_most_changed_bonds_free_and_adsorbed_ang": {"C–F": [[1.386, 1.409]], "C–H": [[1.09, 1.088], [1.09, 1.091], [1.091, 1.091]]}, "largest_move_in_the_slab_but_for_H_ang": {"Rh": 0.03}, "shortest_distance_to_its_periodic_images_ang": 8.73}, "parts_of_the_energy_eV": {"straining_the_slab": 0.01, "straining_the_adsorbate": 0.01, "joining_the_two_in_those_shapes": -0.4}, "rVV10's_term_within_the_whole_eV": -0.19, "bader_charges_e": {"net_on_the_adsorbate's_atoms": -0.02, "at_its_closest_bonds_before_and_after": {"adsorbate F (which had bonds to 1 C)": [-0.67, -0.68], "surface Rh": [-0.06, 0.06]}}, "dipole_of_the_free_adsorbate_debye": 1.76, "work_function_clean_and_covered_eV": [5.23, 4.62], "d_band_centre_of_the_clean_site_from_the_fermi_level_eV": {"Rh": -1.91}, "vibrations": {"about": "Harmonic and unscaled. The slab is fixed. Modes against the surface are rough, and those under 100 cm⁻¹ aren't listed.", "free_per_cm": [3110, 3108, 3020, 1490, 1489, 1478, 1195, 1195, 1053], "adsorbed_per_cm": [3133, 3099, 3008, 1467, 1465, 1453, 1177, 1174, 972, 156, 118, 109], "change_of_zero_point_energy_on_adsorption_eV": 0.02}, "structure": {"about": "In Å, from the slab's nearest atom, with z along the outward normal.", "cell_ang": [[10.714, 0.0, 0.0], [-5.357, 9.279, 0.0], [0.0, 0.0, 23.0]], "adsorbate": ["C -1.05 0.62 3.15", "H -1.07 1.67 2.85", "H -0.85 0.51 4.21", "H -1.98 0.12 2.86", "F 0.01 0.00 2.46"], "nearest_atoms_of_the_slab": ["Rh 0.00 0.00 0.00", "Rh -1.35 2.33 -0.04", "Rh -2.69 0.00 -0.04", "Rh 2.69 0.00 -0.03", "Rh 1.34 -2.33 -0.03", "Rh 1.34 2.33 -0.04", "Rh -1.35 -2.33 -0.04", "Rh -4.02 2.32 -0.03", "Rh 0.00 4.64 -0.03", "Rh -4.02 -2.32 -0.03"]}}, "as_the_other_functionals_relaxed_it": {"rev-vdW-DF2": {"lattice_longer_by_percent": 0.6, "distance_from_its_F_to_Rh_ang": 2.6}, "vdW-DF2": {"lattice_longer_by_percent": 4.3, "binding": "No atom of it is within bonding distance of the surface, and it has no ordinary hydrogen bond.", "distance_from_its_F_to_Rh_ang": 2.75}}, "orbital_levels_from_the_vacuum_eV": {"about": "An empty level within 1.2 eV of the vacuum is left out.", "r²SCAN+rVV10": {"free_adsorbate": {"highest_filled": -8.42}}}, "runs_below": "They are those on the slab with its adsorbate, and any that ran out of memory. The references' had like inputs, and are left out with their warnings. The first steps were stopped after six on purpose, which the DFT code can call a failure.", "run_times": ["relaxations with a learned potential, and not DFT (69 atoms): 10 s on one shared H100.", "search for poses with the learned potential PET-MAD-S 1.6.0 and D3 (69 atoms): 1,016 s on 16 vCPUs (AMD EPYC).", "r²SCAN+rVV10 first steps from several poses in the DFT code, 3 runs (69 atoms): 313 to 1,028 s each on 8 vCPUs (AMD EPYC, Intel Xeon).", "r²SCAN+rVV10 relaxation, 3 runs (69 atoms): 282 to 345 s each on 8 vCPUs (AMD EPYC, Intel Xeon).", "r²SCAN+rVV10 forces at displaced structures, for vibrations, in the DFT code (69 atoms): 1,731 s on 8 vCPUs (AMD EPYC).", "r²SCAN+rVV10 single point, 2 runs (69 atoms): 710 to 853 s each on 8 vCPUs (Intel Xeon).", "rev-vdW-DF2 relaxation (69 atoms): 581 s on 8 vCPUs (Intel Xeon).", "rev-vdW-DF2 single point (69 atoms): 85 s on 8 vCPUs (AMD EPYC).", "vdW-DF2 relaxation (69 atoms): 169 s on 8 vCPUs (AMD EPYC).", "vdW-DF2 single point (69 atoms): 137 s on 8 vCPUs (Intel Xeon)."]}